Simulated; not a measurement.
{"formula": "SrGaSbO5", "space_group": "C2/c", "property": "Seebeck coefficient against doping and temperature", "of": {"carriers": "electrons"}, "method": {"name": "Boltzmann equation at a constant relaxation time, on r²SCAN's bands with spin–orbit coupling", "program": "The DFT code and BoltzTraP2 26.3.1", "known_error": "In our only tests with gaps over 1 eV in r²SCAN, on three oxides and TiCoSb, whose gaps reach 2.2 eV, it fell short of all 14 measured coefficients, typically by a third."}, "notes": ["BoltzTraP2 interpolated the bands from 220 k-points that symmetry leaves distinct, and misses further points near the edges by about 1 meV.", "Each mass is that of one parabolic band with as many electrons and the same conductivity or Seebeck coefficient.", "The values without an axis are for grains of all orientations side by side. In so low a symmetry the axes are the conductivity's principal ones, which are found anew at each doping and temperature.", "While one sign of carrier conducts, the coefficient depends on how the relaxation time changes with energy, and not on its length. The second set of values has scattering in proportion to the density of states, which in doped crystals missed measurements by more, nearly always falling short, and sometimes had the wrong sign.", "The highest power factor is sought among the dopings of 10¹⁷ to 10²¹ per cm³ that give the coefficient the carriers' own sign, and leave the Fermi level within 0.5 eV of the gap.", "Doping only moves the Fermi level in the static crystal's bands, which is crude at 10²¹ per cm³. Phonon drag and polarons are left out, and whether the crystal can be so doped or so heated isn't calculated.", "The remaining notes are on the crystal's structure and ground state.", "The gap in r²SCAN is typically 20 to 30% too narrow, by our tests."], "caution": "Some of these results are doubtful; see the notes after them.", "structure": {"cell": {"a": 6.868, "b": 9.275, "c": 7.376, "beta": 113.97}, "sites": [["Sr", "4e", 0, 0.3346, 0.25], ["Ga", "4e", 0, 0.6893, 0.25], ["Sb", "4a", 0, 0, 0], ["O", "4e", 0, 0.0699, 0.25], ["O", "8f", 0.0993, 0.1987, 0.5994], ["O", "8f", 0.1979, 0.4389, 0.9188]], "relaxed_in": "r²SCAN", "starting_structure": "a calculated one from the Alexandria database"}, "values": {"net_doping_per_cm3": [1e+18, 1e+19, 1e+20, 1e+21], "seebeck_coefficient_microvolt_per_K": {"300 K": [-357, -172, -49, null], "600 K": [-448, -254, -94, null], "900 K": [-502, -306, -132, null]}, "seebeck_coefficient_with_scattering_by_density_of_states_microvolt_per_K": {"300 K": [-308, -131, -29, null], "600 K": [-398, -207, -59, null], "900 K": [-450, -255, -88, null]}, "seebeck_coefficient_by_axis_microvolt_per_K": {"best conducting": {"300 K": [-357, -172, -49, null], "600 K": [-448, -254, -94, null], "900 K": [-502, -306, -131, null]}, "second": {"300 K": [-357, -172, -50, null], "600 K": [-448, -254, -94, null], "900 K": [-502, -306, -132, null]}, "third": {"300 K": [-358, -172, -50, null], "600 K": [-448, -255, -94, null], "900 K": [-502, -306, -132, null]}}, "conductivity_over_relaxation_time_1e18_per_ohm_m_s": {"300 K": [0.079, 0.79, 7.2, null], "600 K": [0.076, 0.76, 7.1, null], "900 K": [0.074, 0.73, 6.9, null]}, "conductivity_over_relaxation_time_by_axis_1e18_per_ohm_m_s": {"best conducting": {"300 K": [0.082, 0.81, 7.5, null], "600 K": [0.079, 0.78, 7.3, null], "900 K": [0.076, 0.76, 7.1, null]}, "second": {"300 K": [0.08, 0.79, 7.2, null], "600 K": [0.077, 0.76, 7.1, null], "900 K": [0.074, 0.73, 6.9, null]}, "third": {"300 K": [0.077, 0.76, 7.0, null], "600 K": [0.074, 0.73, 6.9, null], "900 K": [0.071, 0.71, 6.7, null]}}, "fermi_level_above_the_conduction_band_bottom_eV": {"300 K": [-0.04, 0.03, 0.21, null], "600 K": [-0.14, -0.01, 0.2, null], "900 K": [-0.26, -0.07, 0.18, null]}, "conductivity_mass_in_electron_masses": {"300 K": [0.35, 0.36, 0.39, null], "600 K": [0.37, 0.37, 0.4, null], "900 K": [0.38, 0.38, 0.41, null]}, "seebeck_mass_in_electron_masses": {"300 K": [0.35, 0.35, 0.36, null], "600 K": [0.35, 0.35, 0.36, null], "900 K": [0.36, 0.36, 0.36, null]}, "highest_power_factor_over_relaxation_time_1e10_W_per_m_K2_s": {"300 K": 2.4, "600 K": 6.7, "900 K": 12}, "doping_at_that_power_factor_per_cm3": {"300 K": 2e+19, "600 K": 5e+19, "900 K": 9e+19}, "seebeck_coefficient_at_that_power_factor_microvolt_per_K": {"300 K": -130, "600 K": -135, "900 K": -136}, "gap_of_these_bands_eV": 3.06}, "ground_state": {"method": "r²SCAN", "program": "dft", "energy_above_hull_meV_per_atom": 0, "magnetic_order": "none"}, "notes_on_the_results": {"notes": ["The bands have a gap of 3.06 eV, against a gap of 3.05 eV without spin–orbit coupling.", "Within 0.3 eV of their bottom, the conduction bands have minima at Γ (one valley).", "A null Seebeck coefficient at one doping is where the Fermi level would lie over 0.5 eV beyond the gap, which wasn't calculated."]}, "run_times": {"this_property": ["r²SCAN+SOC single point with band energies, 3 runs (16 atoms, 45 k-points): from 17 s (bands at 41 k-points) to 42 s (bands at 153 k-points) on 16 vCPUs (Intel Xeon), summing to 92 s.", "BoltzTraP2, band interpolation and Boltzmann transport (16 atoms, 13 bands, 220 irreducible k-points): 6 s on 4 vCPUs (AMD EPYC).", "BoltzTraP2, band interpolation and search for valleys (16 atoms, 13 bands, 220 irreducible k-points): 2 s on 4 vCPUs (AMD EPYC).", "Together these used 25 vCPU-minutes."]}}